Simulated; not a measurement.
{"formula": "AgCd2AlO4", "space_group": "I-42m", "property": "point defect", "of": {"defect": "Al vacancy"}, "method": {"name": "r²SCAN supercell at one k-point, searched from several starting structures in PBEsol, corrected for its size, and set against HSE06's band edges", "program": "VASP 6.6.1, with our DFT code for the band edges and the permittivity, and pydefect 0.10.1 for the correction"}, "notes": ["Charges from +3 to −3 were calculated, in a supercell of 64 atoms whose images lie 10.2 Å apart. There, at one mean-value k-point, away from Γ, VASP relaxed 51 defect structures with PBEsol, and then, with r²SCAN, the best at each charge that the defect held. A relaxation stops, often at its first step in the second functional, once it is predicted to gain under 4 meV more in the first or 8 meV in the second, and that gain is counted. One that runs out of steps may have up to 50 meV left. The size correction (after Kumagai and Oba) uses a static permittivity of 9.7 to 19.1 by axis.", "At a charge of −1 or above, the vacancy's holes can bond the anions around it in many ways. So further starting structures brought those anions together, or moved one towards the empty site. The most promising new structures, if any, were also relaxed in r²SCAN, and count where it finds them clearly lower. A still lower one isn't ruled out.", "The remaining notes are on the crystal's structure and ground state.", "r²SCAN puts Cu's and Ag's filled d levels too high, so such a compound's gap is typically 0.8 to 1.5 eV too narrow, and can close."], "caution": "Some of these results are doubtful; see the notes after them.", "structure": {"cell": {"a": 5.116, "c": 8.756}, "sites": [["Ag", "2a", 0, 0, 0], ["Cd", "4d", 0, 0.5, 0.25], ["Al", "2b", 0, 0, 0.5], ["O", "8i", 0.2011, 0.2011, 0.3854]], "relaxed_in": "r²SCAN", "starting_structure": "a calculated one from the Alexandria database"}, "values": {"host_band_gap_eV": 1.36, "stable_charges": null, "transition_levels": [{"charges": "+2/+1", "above_valence_band_eV": null, "below_conduction_band_eV": null}, {"charges": "+1/0", "above_valence_band_eV": null, "below_conduction_band_eV": null}], "formation_energy_with_fermi_level_at_valence_band_top_eV": {"+2": null, "+1": null, "0": 4.78}, "formation_energy_with_fermi_level_in_mid_gap_eV": null, "growth_for_these_energies": {"chemical_potentials_from_elements_at_0_K_eV": {"Al": -6.89}, "in_equilibrium_with": ["the phases into which the crystal would decompose, in its place", "elemental Ag", "solid AgAlO₂ from the Materials Project", "solid Al₂O₃ from the Materials Project"]}, "unpaired_electrons": {"+2": 1, "+1": 2, "0": 1}}, "ground_state": {"method": "r²SCAN", "program": "our DFT code", "energy_above_hull_meV_per_atom": 93, "magnetic_order": "none"}, "notes_on_the_results": {"notes": ["Aligned by the mean electrostatic potential, HSE06's valence-band top lies 0.81 eV below r²SCAN's, and its conduction-band bottom 0.30 eV above r²SCAN's, whose gap is 0.25 eV with the supercell's settings. Unless it is said below, a deep level stays put while those edges move, so its depth changes by that edge's shift.", "It isn't known whether the defect can turn negative.", "At a charge of 0, with one unpaired electron and 91% of the atoms' spin on two O, one O atom nearby moves 1.0 Å, and then has 1 O at 1.36 Å, while one other O atom moves 1.0 Å. At a charge of +1, with two unpaired electrons and 74% of the atoms' spin on three O and two Ag, one O atom nearby moves 1.0 Å, and then has 1 O at 1.34 Å, while one other O atom moves 1.0 Å. At a charge of +2, with one unpaired electron and 82% of the atoms' spin on four O and two Ag, one O atom nearby moves 1.0 Å, and then has 1 O at 1.34 Å, while one other O atom moves 1.0 Å.", "At a charge of +3 it or the atoms near it can rearrange, but the best such structure that was found seems to miss being stable by 0.21 eV (which isn't settled) where it comes nearest: one O atom nearby moves 1.9 Å, into the empty site, and then has 2 O at 1.41 Å.", "By these energies the crystal can't form from O₂ at 1000 K and 1 bar (−1.10 eV for O), so, of the growths that its competing phases allow, the one that needs the least of that gas is taken, whether or not it is the best. These energies put the crystal 93 meV per atom above its competing phases of other formulas, so it is taken as level with them, which narrows the chemical potentials' range or fixes them.", "The following capture's numbers are only for information, and aren't settled, since the energy of one of its two charges isn't. At a charge of +2 the defect can capture an electron from the conduction-band bottom, which frees 0.87 eV. The atoms then move, by 2.2 amu^½ Å in mass-weighted distance, and give 0.35 eV to phonons, so the emission peaks at 0.52 eV. Of that relaxation, 0.22 eV is the correction for the cell's size, mostly for the ions' polarisation beyond it. The motion and its forces are only those within the cell. By the forces that set off that motion, the phonons' mean energy is 45 meV, and so the Huang–Rhys factor is 7.8. That makes the band 0.30 eV wide at half its height in the cold, and 0.35 eV at 300 K. The two states' parabolas cross 0.19 eV up, which is the classical barrier to capture without light. Any error in HSE06's gap passes into these energies. Stiff modes rule the phonons' mean energy, so the Huang–Rhys factor is a lower bound. In our tests in GaN, this method's emission peaks were 0.15 to 0.9 eV too low.", "This method gives each carrier all of its band edge's move from r²SCAN to HSE06, or none of it, though a carrier may really take a part. Carriers that several atoms near the defect share are given none, which may leave the calculated state too low at a charge of +3, +2, +1, 0, −1 and −2. So the energy at a charge of +3, +2, +1, −1 or −2 turns on that, and isn't settled. That leaves the list of stable charges, the formation energy in mid-gap and the levels (+2/+1) and (+1/0) unsettled.", "These numbers aren't settled, and are only for information. In mid-gap the formation energy came out at 4.41 eV.", "No growth is in equilibrium with so unstable a crystal. Its own atoms' chemical potentials are on average 0.09 eV higher than those that are used, and one element's may be many times that, which would shift the formation energies, but not the levels.", "By this method, the last hole at a charge of +2 is bound hardly more deeply, if at all, than one that traps itself in the perfect crystal, which gains 0.47 eV with its self-interaction avoided. So it may belong or pass to the host, and that charge may not be stable. Each charge's spin was chosen at a k-point that splits degenerate levels, and in PBEsol unless another came close there, so a higher one may be the true one. Only the nearest neighbours are listed, so longer bonds may be left out.", "Separate calculations, on this crystal or similar ones, suggest that, at a charge of −1, −2 or −3, the vacancy may have a lower structure than this search found, in which an atom of another element has left its own site for the empty one. So the values that this is estimated to change most aren't given, and others may be off by some tenths of an eV. The other values and notes are for the structures that were found, which may persist behind a barrier that wasn't calculated."], "on_the_method": {"known_error": "This sort of defect wasn't checked systematically, but donors' levels deeper than 0.1 eV were 0.4 eV from measured ones on average, and anion vacancies' 0.6 eV; formation energies were 0.5 eV off for Schottky and Frenkel pairs, nearly all in halides, and a like calculation of neutral oxygen vacancies was 0.8 eV off."}}, "run_times": {"this_property": ["Our DFT code, r²SCAN single point (8 atoms, 75 k-points): 6 s on 4 vCPUs (AMD EPYC).", "Our DFT code, HSE06 single point with band energies (8 atoms, 147 k-points, bands at 2 k-points): 8.9 min on 16 vCPUs (AMD EPYC).", "Our DFT code, r²SCAN single point with band energies (8 atoms, 6×6×6 k-mesh, bands at 4 k-points): 7 s on 4 vCPUs (AMD EPYC).", "Our DFT code, r²SCAN DFPT Γ-point phonons, permittivity and Born charges with their ground state (8 atoms, 300 k-points, 9×9×9 k-mesh for the density and further k-points of its own for the field's response): 67 s on 16 vCPUs (AMD EPYC).", "Our DFT code, r²SCAN DFPT Γ-point phonons with their ground state (8 atoms, 12×12×12 k-mesh): 79 s on 16 vCPUs (AMD EPYC).", "pydefect, finite-size charge corrections, 60 runs: 2 to 3 s each on 4 vCPUs (AMD EPYC), summing to 2.4 min.", "Its runs, timed or not, include those on the perfect crystal, and any on an element, but not those behind its hull of competing phases."]}}